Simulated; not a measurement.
{"formula": "PtCu2Zn3", "space_group": "P-3m1", "property": "Bader charges", "method": {"name": "r²SCAN, with Bader's analysis of the density", "program": "our DFT code", "known_error": "In our tests on over 100 crystals, our DFT code's and VASP's mean charges of an element differed by 0.01 e in the median, and by about 0.3 e at most, in perchlorates, where our DFT code's match a calculation with all the electrons."}, "notes": ["Sites are numbered by element in the order of the structure's list, and are given only where an element's atoms differ by 0.05 e or more.", "A Bader charge is not an oxidation state: in a salt it's usually smaller, and in an alloy it also counts how the atoms share the space.", "Our own script averages the atoms' charges, and gives any maximum of the density on a bond between two like atoms of a non-metal or metalloid to those atoms.", "Electrons between the atoms, as in an electride, count as an atom's unless the density has a maximum there.", "The values leave out spin–orbit coupling."], "structure": {"cell": {"a": 4.198, "c": 10.328}, "sites": [["Pt", "2d", "1/3", "2/3", 0.1701], ["Cu", "1a", 0, 0, 0], ["Cu", "1b", 0, 0, 0.5], ["Cu", "2d", "1/3", "2/3", 0.6662], ["Zn", "2c", 0, 0, 0.256], ["Zn", "2d", "1/3", "2/3", 0.4233], ["Zn", "2d", "1/3", "2/3", 0.9184]], "relaxed_in": "r²SCAN", "starting_structure": "a calculated one from the Alexandria database"}, "values": {"mean_charges_e": {"Pt": -1.06, "Cu": -0.04, "Zn": 0.38}, "charges_of_unlike_sites_e": {"Cu1": 0.11, "Cu2": -0.21, "Cu3": -0.03, "Zn1": 0.4, "Zn2": 0.25, "Zn3": 0.48}, "mean_basin_volumes_Å3": {"Pt": 19.6, "Cu": 12.4, "Zn": 11.4}}, "ground_state": {"method": "r²SCAN", "program": "our DFT code", "energy_above_hull_meV_per_atom": 21, "magnetic_order": "none"}, "run_times": {"this_property": ["Our DFT code, r²SCAN single point with Bader charges (12 atoms, 576 k-points): 36 s on 4 vCPUs (AMD EPYC)."]}}